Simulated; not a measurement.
{"formula": "La10Au3As8O10", "space_group": "I4/m", "property": "electric field gradients and quadrupole couplings", "method": {"name": "r²SCAN", "program": "dft", "known_error": "These runs use's own PAW data, which differ from the ground state's."}, "notes": ["The gradients are for atoms at rest. Vzz is the tensor's principal value of largest size. A coupling is the size of eQVzz/h, for the isotope's tabulated quadrupole moment Q (Stone, IAEA, INDC(NDS)-0833, 2021). A site's number counts its element's sites in the structure's order.", "Spin–orbit coupling is left out, which can move the gradients at and beside Au. In our tests it moved some heavy elements' by next to nothing, and Bi's in Bi₂Se₃ by over half."], "caution": "Some of these results are doubtful; see the notes after them.", "values": {"sites": {"La1": {"Vzz_1e21_V_per_m2": 1.39, "asymmetry": 0.0, "isotope": "139La", "quadrupole_coupling_size_MHz": 6.93, "highest_NQR_line_MHz": 1.48}, "La2": {"Vzz_1e21_V_per_m2": 6.76, "asymmetry": 0.75, "isotope": "139La", "quadrupole_coupling_size_MHz": 33.7, "highest_NQR_line_MHz": 6.78}, "Au1": {"Vzz_1e21_V_per_m2": 22.7, "asymmetry": 0.0, "Vzz_axis": "along c", "isotope": "197Au", "quadrupole_coupling_size_MHz": 301, "highest_NQR_line_MHz": 150}, "Au2": {"Vzz_1e21_V_per_m2": 38.5, "asymmetry": 0.46, "Vzz_axis": "along c", "isotope": "197Au", "quadrupole_coupling_size_MHz": 509, "highest_NQR_line_MHz": 263}, "As1": {"Vzz_1e21_V_per_m2": -27.7, "asymmetry": 0.12, "isotope": "75As", "quadrupole_coupling_size_MHz": 208, "highest_NQR_line_MHz": 104}, "As2": {"Vzz_1e21_V_per_m2": -29.9, "asymmetry": 0.78, "isotope": "75As", "quadrupole_coupling_size_MHz": 225, "highest_NQR_line_MHz": 123}, "O1": {"Vzz_1e21_V_per_m2": 0.79, "asymmetry": 0.0, "isotope": "17O", "quadrupole_coupling_size_MHz": 0.491, "highest_NQR_line_MHz": 0.147}, "O2": {"Vzz_1e21_V_per_m2": -0.44, "asymmetry": 0.91, "isotope": "17O", "quadrupole_coupling_size_MHz": 0.275, "highest_NQR_line_MHz": 0.074}}}, "structure": {"cell": {"a": 9.33, "c": 15.075}, "sites": [["La", "4e", 0, 0, 0.3413], ["La", "16i", 0.0984, 0.2938, 0.1744], ["Au", "2a", 0, 0, 0], ["Au", "4c", 0, 0.5, 0], ["As", "8h", 0.1292, 0.7534, 0], ["As", "8h", 0.2602, 0.4024, 0], ["O", "4d", 0, 0.5, 0.25], ["O", "16i", 0.101, 0.8032, 0.2554]], "relaxed_in": "r²SCAN", "starting_structure": "a guess, made by putting other elements into another crystal's structure, and relaxing or resizing it with learned potentials"}, "ground_state": {"method": "r²SCAN", "program": "dft", "energy_above_hull_meV_per_atom": 0, "magnetic_order": "none"}, "notes_on_the_results": {"notes": ["By Löwdin's projections in the DFT code, Au1's d orbitals hold 9.58 electrons, and dxy + dx²−y² − (dxz + dyz)/2 − dz² is −0.18, with z along the axis of Vzz; Au2's d orbitals hold 9.57 electrons, and dxy + dx²−y² − (dxz + dyz)/2 − dz² is −0.13, with z along the axis of Vzz. These counts move charge from anions to cations, so they compare only between sites with like neighbours, and to about 0.03 electron. A positive imbalance makes Vzz more positive, but uneven p orbitals, which aren't counted, often outweigh it.", "The gradient at Au1 and Au2 is less sure than the known error says. Those of linear gold(I) were 11 to 38% too small, and those of square-planar gold(III) up to 1.9 mm/s off, most of all where the measured one is near zero.", "At La1, La2, As1, As2, O1 and O2, a coarser mesh of k-points may change the gradient by up to a quarter, or by 0.04 × 10²¹ V/m² where it is small.", "Where the asymmetry is near 1, Vzz's sign and axis say little."]}, "run_times": {"this_property": ["r²SCAN single point with electric field gradients (31 atoms, 200 k-points): 2.9 min on 4 vCPUs (Intel Xeon).", "r²SCAN single point with electric field gradients on a coarser k-mesh as a check (31 atoms, 5×5×5 k-mesh): 2.4 min on 4 vCPUs (Intel Xeon).", "r²SCAN single point (31 atoms, 144 k-points): 28 s on 16 vCPUs (AMD EPYC).", "Together these used 28 vCPU-minutes."]}}